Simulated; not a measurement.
{"title": "A matched pair for the selective deposition of Mo: MoOCl₄, with no inhibitor, on Mo(110) and on ZnO", "precursor": "MoOCl₄ [tetrachlorooxomolybdenum]", "co-reactant": "H₂ [hydrogen]", "series": ["Selective deposition: each precursor, with no inhibitor, on two surfaces. The first is bare Mo(110), and the second is hydroxylated wurtzite ZnO(0001), with 5.6 bridging OH per nm²", "Selective deposition: MoOCl₄ [tetrachlorooxomolybdenum], with no inhibitor, on two surfaces. The first is bare Mo(110), and the second is each member in turn"], "method": "Plane-wave PAW DFT, on periodic slabs. Learned potentials quenched any glass and proposed the poses and paths, and r²SCAN+rVV10 refined the lowest, so it gives the structures, bond lengths and charges. The other functionals' energies are single points on those structures, with hybrids only where the slab has a gap. A lower pose or path may exist, and only a few sorts of first reaction were searched.", "known_errors": "Such calculations failed our test of whether they predict a measured selectivity. A kinetic rule, which we fixed beforehand, turned their energies into a call of growth on one surface, on the other, or with no selectivity. It was right for 22 of 50 published cases (44%), where always saying “no selectivity” is right for 25. Of the 25 selective cases it got 6 and had 3 backwards, and it called 9 of the other 25 selective. Where all the functionals agreed it was right for 19 of 38. On 24 further cases it got 11, as does that same guess. This tests the slabs, the energies and that rule together, and says nothing of any one energy's accuracy. The simpler comparisons of rates that are given here weren't tested themselves, and neither they nor the methods' agreement should be read as a forecast of whether or where a film grows. Each surface is one small, ideal patch, which is taken to stay as it is. A rate is that of the most reactive site that was found, however scarce, so a face with few such sites can seem as reactive as one with many. Steps, grain boundaries, dirt, later reactions, the precursor's decomposition in the gas and the growth of nuclei are left out, so a ratio of first steps' rates isn't a film's selectivity. This method's transition states missed our check against measurements: r²SCAN+rVV10 put 18 of 19, mostly of small molecules on silicon and metals, lower against the gas than experiments do, and was off by 0.38 eV on average (76% of their mean size, or 3.7 decades in a rate at 250 °C), and rev-vdW-DF2 by 0.30 eV (59%). A second check judged r²SCAN+rVV10's mean errors by pass marks that we fixed beforehand. Its measurements are mostly of small molecules, and its desorptions mostly of weakly bound ones, near 200 K. The 55 free-energy barriers to desorption from metals were 22% off, mostly too high, which passes, but is no better than guessing one value for all (rev-vdW-DF2 was 30% off, mostly too low, and misses). Without Au and Ag r²SCAN+rVV10's error is 32%, which would miss. The 31 on bare oxides and graphite were 18% off, which passes (rev-vdW-DF2 was 29% off, and misses). The 20 prefactors of desorption were 1.5 decades off, mostly too high, which only just passes, but is no better than guessing one value for all. The 16 free-energy barriers to a first reaction on metals were 26% off, mostly too low, which misses (rev-vdW-DF2 was 26% off, mostly too low, and misses). The 14 free-energy barriers to a layer's decomposition on metals were 51% off, mostly too high, which misses, and is no better than guessing one value for all (rev-vdW-DF2 was 50% off, and misses). The worst was four times too high, in a perfect layer that left its fragments no free site, and 3 more layers gave no value. The 10 chances that a precursor reacts at a collision were 4.2 decades off, too high in 8, which misses, and is no better than guessing one value for all (rev-vdW-DF2 was 4.0 decades off, too high in 8, and misses). About half of those references are our estimates from the dose that saturates a face, whereas the calculation is for its best site. The 12 chances that H₂ or CH₄ reacts at a collision with a metal were 1.6 decades off, too high in 12, which passes (rev-vdW-DF2 was 1.0 decades off, too high in 10, and passes). The 43 full layers' densities were 27% off, which misses. On metals the outcome was right for 42 of 43 molecules that react on heating, and 18 of 27 that leave whole, which misses. Another 5 of its slowest cases hadn't ended. No rate was checked for a precursor of Mo, Ru or Hf, on a native oxide, or for any precursor on a layer.", "definitions": "Energies are electronic ones, in eV, with no zero-point term. A binding energy, a top and a reaction energy count from the surface and the molecule apart, and are negative where they lie lower. A reaction's top is its highest saddle, or what stands in for one, and its products may lie higher still. Its barrier is that top above the whole molecule's bound state, as it's given. No barrier was searched between that state and the gas or a path's start, so the desorption barrier is taken as the binding's size. A reaction's values are those of the site where its path was followed, and its product may lie lower at another. A table of the fastest reaction's rates takes each method's own fastest at each temperature. A star marks what is bound to the surface, and ·H a molecule or ligand that has taken up a hydrogen.", "rates": {"about": "Rates are by transition-state theory, from each named method's energies on r²SCAN+rVV10's structures, with a value for each temperature. The spread is the range of the methods' logarithms. rev-vdW-DF2 and optB88-vdW are close kin, so their agreement shows little. Gases are ideal, with their translation, rigid rotation, symmetry number and spin. Calculated vibrations are r²SCAN+rVV10's harmonic ones, of the whole molecule and of the surface's light atoms that it engages. A small imaginary one counts as real, and any under 50 cm⁻¹ is raised to that. Estimated vibrations come from a rule of ours, which turns a gas's rigid motions into soft vibrations and is fitted to calculated ones, so their prefactors are only typical ones. On 919 calculated states, most of them outside that fit, it misses the free energy's thermal part by 12% on average (about 13-fold in a rate at 280 °C), and by far more with bulky ligands, so it's shifted to match a like calculated state where there is one. Every site is taken to cover 0.2 nm², to match the calculated one, to ignore its neighbours and to trap each molecule that strikes it while it's empty. Desorption follows from that by detailed balance. “At once” marks a constant over kT/h, about 10¹³ s⁻¹, where this theory fails and no spread is given. A reaction's rate is how fast an unreacted site is converted for good, if that were its only reaction. A product can fall back until its by-product leaves, or until a further step uses it up, which is assumed to take a second. Only the time that a site spends unreacted is counted, so a rate can exceed that step's. An H atom that splits off an arriving molecule on a metal is assumed not to return. The rate includes the wait for a molecule, so it can't exceed the collisions, and methods that all reach that limit may still differ on the barrier. Tunnelling, other conformers and a weakly bound molecule's free gliding are left out, so the spread isn't the whole error. These are single steps on an ideal face, and not rates of growth.", "celsius": [250, 400, 550], "pressures_Pa": {"precursor": 10, "co-reactant": 100}}, "surfaces": {"Mo(110)": {"is": "bare Mo(110)", "work_function_eV": {"r²SCAN+rVV10": 4.74}}, "ZnO": {"is": "hydroxylated wurtzite ZnO(0001), with 5.6 bridging OH per nm²", "note": "The slab is undoped, so the field of the crystal's spontaneous polarisation isn't screened by carriers.", "slab's_band_edges_from_the_vacuum_eV": {"r²SCAN+rVV10": {"highest_filled": -4.23, "lowest_empty": -2.67}, "HSE06-D3(BJ)": {"highest_filled": -4.99, "lowest_empty": -2.13}}}}, "precursor_on_the_clean_surfaces": {"Mo(110)": {"cell": "1.12 nm², 64 atoms before the gas, 3×3 k-points and 540 eV", "doubts": ["Some of these results are doubtful; see the notes after them."], "whole_molecule": "No adsorbed state in which it stays whole is given.", "fastest_reaction_by_r²SCAN+rVV10_at_400_C": {"equation": "MoOCl₄ → MoOCl₃* + Cl*", "doubts": ["Some of these results are doubtful; see the notes after them."], "sort": "scission of its Mo–Cl bond", "bader_charge_of_the_gas's_atoms_at_its_end_e": -2.13, "reaction_energy_eV": {"r²SCAN+rVV10": -7.1, "rev-vdW-DF2": -6.48, "optB88-vdW": -6.42, "spread": "0.68 eV (10%)"}, "vibrations": "calculated", "notes_on_the_results": {"doubts": ["No barrier was found on the path to its product, so its rate is an upper limit."]}}, "log10_rate_of_the_fastest_reaction_per_site_per_second": {"r²SCAN+rVV10": [4.2, 4.1, 4.1], "rev-vdW-DF2": [4.2, 4.1, 4.1], "optB88-vdW": [4.2, 4.1, 4.1], "spread": [0.0, 0.0, 0.0]}, "other_reactions": [{"equation": "MoOCl₄ → MoCl₄* + O*", "doubts": ["Some of these results are doubtful; see the notes after them."], "r²SCAN+rVV10": {"top_eV": -6.28, "reaction_energy_eV": -8.04}, "notes_on_the_results": {"doubts": ["Its saddle is DFT's version of a proposed path's top, and wasn't joined to the reactants and the product, so a higher one may lie on the way.", "Its reaction energy is that of a lower form of the product, to which no way was calculated."]}}], "notes_on_the_results": {"doubts": ["No bound state of the whole molecule was found.", "The search for poses also met a reacted state (MoOCl₄ → MoOCl* + Cl* + Cl* + Cl*) at about -8.4 eV in r²SCAN+rVV10, below the bound molecule and every product on the surface that is given. No path to it is given, so the molecule may be held more firmly than these values and rates suggest."]}}}, "co_reactant_on_the_clean_surface": {"Mo(110)": {"cell": "1.12 nm², 64 atoms before the gas, 3×3 k-points and 510 eV", "whole_molecule": {"held_by": "2 bonds between its H and the face's Mo", "shortest_distances_Å": {"its H to the face's Mo": 1.88}, "its_most_stretched_bond": "H–H, by 17%", "bader_charge_of_the_bound_molecule_e": -0.17, "binding_energy_eV": {"r²SCAN+rVV10": -0.5, "rev-vdW-DF2": -0.4, "optB88-vdW": -0.35, "spread": "0.15 eV (30%)"}, "vibrations": "calculated", "desorption": {"log10_prefactor_per_second_at_400_C": 14.4, "log10_rate_constant_per_second": {"r²SCAN+rVV10": [10.2, 11.2, 11.7], "rev-vdW-DF2": [11.1, 11.9, 12.3], "optB88-vdW": [11.6, 12.3, 12.6], "spread": [1.4, 1.1, 0.9]}}}, "fastest_reaction_by_r²SCAN+rVV10_at_400_C": {"equation": "H₂ → H* + H*", "doubts": ["Some of these results are doubtful; see the notes after them."], "sort": "scission of its H–H bond", "lengths_at_its_top_Å": {"H–H, parting": 1.06}, "bader_charge_of_the_gas's_atoms_at_its_end_e": -0.98, "barrier_eV": {"r²SCAN+rVV10": 0.05, "rev-vdW-DF2": 0.07, "optB88-vdW": 0.08, "spread": "0.03 eV"}, "top_eV": {"r²SCAN+rVV10": -0.45, "rev-vdW-DF2": -0.34, "optB88-vdW": -0.27, "spread": "0.18 eV (40%)"}, "reaction_energy_eV": {"r²SCAN+rVV10": -1.62, "rev-vdW-DF2": -1.41, "optB88-vdW": -1.33, "spread": "0.29 eV (18%)"}, "vibrations": "calculated", "log10_prefactor_per_second_at_400_C": 13.0, "notes_on_the_results": {"doubts": ["By r²SCAN+rVV10 at 400 °C its H could return within a second, so its rate holds only if that H is carried off."]}}, "log10_rate_of_the_fastest_reaction_per_site_per_second": {"r²SCAN+rVV10": [6.2, 6.2, 6.1], "rev-vdW-DF2": [6.2, 6.1, 6.0], "optB88-vdW": [6.2, 6.0, 5.9], "spread": [0.0, 0.2, 0.2]}}}, "comparison": {"about": "These are calculated steps on ideal slabs, and no forecast of whether or where a film grows, even where the methods agree. A rule that we built on such steps called 22 of 50 published cases of selective deposition rightly (44%), where always saying “no selectivity” gets 25. What follows comes from the same states as the rates above. The precursor's uptake is how often an empty site gains it for at least a second. Where the bound molecule stays that long, every collision is assumed to count, less any that a calculated saddle before that state turns back. Otherwise it's the collisions times the chance of its likeliest reaction that leaves its central atom there. It has a range where a product can fall back or carry that atom off, or where the whole molecule, if it ignored its neighbours, would fill most sites but leaves within a second, as the further step that uses that state up takes a second or no time. Where r²SCAN+rVV10 has a by-product leave within that second, its calculated exit is the further step, and gives no range.", "log10_of_the_precursor's_uptake_on_Mo(110)_over_that_on_ZnO": {"r²SCAN+rVV10": [0.0, 0.0, 0.0], "rev-vdW-DF2": [0.0, 0.0, 0.0], "optB88-vdW": [0.0, 0.0, 0.0], "spread": [0.0, 0.0, 0.0]}, "at_400_C": "By r²SCAN+rVV10, on Mo(110) the precursor is taken up by reacting (MoOCl₄ → MoOCl₃* + Cl*), at about 10^4 s⁻¹. On Mo(110) DFT didn't search for a barrier on the way to that path's start, so the rate may be too high. On ZnO the precursor binds by 3.6 eV and stays, and is assumed to be taken up at every collision, which is an upper limit, as any barrier on its way in is left out. On ZnO the face has to rearrange to reach its bound state. Its calculated uptake is within tenfold on the two by all 3 methods. It's over 1 s⁻¹ on both by all 3 methods."}, "run_times": {"about": "Measured hours of all the calculations that this pair draws on, most of which other records share. A card is a GPU.", "programs": ["dft", "dft", "PET-MAD-S 1.6.0", "simple-dftd3 1.7"], "r²SCAN+rVV10": {"core_hours": 505.39, "card_hours": 0.03}, "rev-vdW-DF2": {"core_hours": 16.64}, "optB88-vdW": {"core_hours": 18.9}, "HSE06-D3(BJ)": {"core_hours": 20.59}, "ωB97M-V": {"core_hours": 14.66}, "searches, and other runs": {"core_hours": 161.82, "card_hours": 0.18}}}